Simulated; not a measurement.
{"formula": "ErAu", "space_group": "Pm-3m", "property": "relaxed structure and ground state", "method": {"name": "r²SCAN", "program": "our DFT code", "spin_orbit_shift_from": {"band gap": "r²SCAN+SOC in VASP"}, "in_general": "The crystal is relaxed with density functional theory in our DFT code, a plane-wave PAW code, using r²SCAN, a meta-GGA functional, with spin. DFT starts from a learned potential's guess (PET-MAD or PET-OMat) where that lies near the starting structure, and from the starting structure too where the guess goes far. A few collinear magnetic orders are tried wherever a moment survives, and the relaxation keeps the starting symmetry unless such an order lowers it. All this is at 0 K, for perfectly ordered crystals, without zero-point energy, spin–orbit coupling, a Hubbard U or long-range dispersion forces.", "caveats": ["Holding 4f in the core leaves false steps in formation energy. Beyond La's own error against measurement, our sesquioxides in plain r²SCAN are bound too weakly by 0.4 eV for each Pr, 0.25 for Nd and 0.1 for Sm, and too strongly by up to 0.1 for Tb to Er and 0.2 for Tm.", "The steps are smaller in alloys. The energy above competing phases mostly cancels these steps. A frozen 4f shell overstates the lanthanides' contraction. In our r²SCAN tests against measured cells, insulators' volumes were typically 2% too large with Pr or Nd and 1 to 2% too small with Dy to Tm, against 0.5% too large with Y, La or Lu.", "Our PAW files hold the 4f electrons of Er in the core, as those of a trivalent ion, so its 4f moments and levels are left out unless a method treats that shell by name."]}, "notes": ["Er is calculated as trivalent, with its 4f electrons held in the core, so their moment and levels are left out. Its PAW file is pslibrary's, regenerated by Quantum ESPRESSO 7.5's atomic code with an added f projector that was set by agreement with VASP.", "Holding 4f in the core leaves false steps in formation energy. Beyond La's own error against measurement, our sesquioxides in plain r²SCAN are bound too weakly by 0.4 eV for each Pr, 0.25 for Nd and 0.1 for Sm, and too strongly by up to 0.1 for Tb to Er and 0.2 for Tm. Gd's and Lu's, with 4f in the valence, are 0.15 and 0.2 too weak on that scale. The steps are smaller in alloys. The energy above competing phases mostly cancels these steps. A frozen 4f shell overstates the lanthanides' contraction. In our r²SCAN tests against measured cells, insulators' volumes were typically 2% too large with Pr or Nd and 1 to 2% too small with Dy to Tm, against 0.5% too large with Y, La or Lu."], "structure": {"cell": {"a": 3.536}, "sites": [["Er", "1a", 0, 0, 0], ["Au", "1b", 0.5, 0.5, 0.5]], "relaxed_in": "r²SCAN", "starting_structure": "a measured one from the Crystallography Open Database", "before_relaxation": {"space_group": "Pm-3m", "cell": {"a": 3.535}, "sites": [["Er", "1a", 0, 0, 0], ["Au", "1b", 0.5, 0.5, 0.5]]}}, "values": {"volume_Å3_per_atom": 22.1, "density_g_per_cm3": 13.68, "band_gap_eV": 0.0, "band_gap_with_spin_orbit_eV": 0.0, "magnetic_order_without_4f_moments": "none"}, "measured": ["Measured at an unlisted temperature: a = 3.535 Å (McMasters et al., Journal of the Less Common Metals, 1971; COD 1510124). The relaxed volume is 0.1% larger."], "notes_on_the_results": {"notes": ["Relaxed ErAu: space group Pm-3m, 2 atoms in the primitive cell, 22.10 Å³ per atom, 13.68 g/cm³", "Neighbours: Er has 8 Au at 3.06 Å and 6 Er at 3.54 Å. Au has 8 Er at 3.06 Å and 6 Au at 3.54 Å.", "Formation energy: −0.968 eV per atom, from hcp Er (space group P6_3/mmc; taken without spin, though weak 5d moments would lower it by about 20 meV per atom) and fcc Au (space group Fm-3m).", "Magnetism: no moments. No lower state came from starting with parallel spins. Er's 4f moment is left out, since its 4f electrons are held in the core.", "Band gap (r²SCAN): none, so it is a metal. The density of states at the Fermi level, averaged over about 0.1 eV, is 0.46 per eV per atom.", "In VASP's r²SCAN it is a metal with spin–orbit coupling and without it. The coupling hardly changes the density of states at the Fermi level.", "In VASP's r²SCAN the coupling lowers the formation energy by 0.002 eV per atom, which would take the value in our DFT code's r²SCAN to −0.970."]}, "run_times": {"this_calculation": ["Our DFT code, r²SCAN single point, 4 runs (2 atoms): from 2 s (256 k-points, spin-polarised) to 5 s (1,372 k-points, spin-polarised, light settings) on 4 vCPUs (AMD EPYC), summing to 12 s.", "Our DFT code, r²SCAN relaxation, 2 runs (2 atoms): 12 s (2,048 k-points, 6 steps) and 13 s (4,394 k-points, 4 steps) on 4 vCPUs (AMD EPYC).", "Our DFT code, r²SCAN single point with band energies (2 atoms, 11×11×11 k-mesh, bands at 176 k-points): 3 s on 4 vCPUs (AMD EPYC)."]}}